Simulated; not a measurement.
{"conductor": "CoSi (B20)", "space_group": "P2_13 (198)", "shape": "a free-standing (100) film with both faces ending in Co and Si that, as cut, lies 0.87 Å above the next layer, of Co and Si", "atoms_in_the_bare_cut's_repeat": "Co16Si16", "cover_on_the_upper_face": "F", "nominal_thickness_nm_at_r²SCAN's_lattice": 1.75, "series": ["The (100) films of CoSi (B20) with both faces ending in Co and Si that, as cut, lies 0.87 Å above the next layer, of Co and Si, with F on the upper face", "Covers on the 1.75 nm (100) film of CoSi (B20) with both faces ending in Co and Si that, as cut, lies 0.87 Å above the next layer, of Co and Si"], "about": "The ballistic conductance counts the channels that are open along the current, with the atoms at rest. It's the most that this perfect periodic structure could pass, with ideal contacts, and isn't a resistivity: a real line conducts far less once it's longer than a mean free path, and roughness can scatter its surface's states most.", "method": "Plane-wave PAW DFT in VASP, in r²SCAN, PBEsol, RPBE and PBEsol+SOC, at 450 eV, with the datasets F, Si and Co, about 13 Å of vacuum and no dipole correction. The structure is r²SCAN's, and in PBEsol and RPBE it's scaled evenly to that method's own bulk volume, without being relaxed again. PBEsol+SOC adds spin–orbit coupling to PBEsol's converged potential, without further self-consistency. The self-consistent run, which gives the work function, has a Gaussian smearing of 0.06 eV, and k-points that span 60 Å or more. In its fixed potential we took the bands and their slopes at 392 k-points in r²SCAN. Our own script then continued each level linearly across its cell of that mesh, found the chemical potential at 300 K, and averaged the number of open channels over the electrons' energies. The bulk's values are calculated likewise, along the same direction. The nominal thickness is that of a layer that holds the conductor's atoms at the bulk's mean volume for an atom. The adsorption energy is over the bare film and half of a molecule of F2, at 0 K and with no zero-point energy, so a negative one binds. 1 fΩ m² is 10⁻¹⁵ Ω m², and one quantum is 77.5 µS.", "structure_found_by": "It's a flat cut through the crystal. It keeps r²SCAN's bulk lattice along its plane, in the shortest repeat. PBEsol relaxed all its atoms, both as cut and from a shaken start with no symmetry. The shaken one ended no lower, to within 9 meV, so r²SCAN then relaxed the other. Longer repeats and other packings weren't searched, so it needn't be the lowest form, and a real film might reconstruct or break up. One F atom in each repeat was then set on the upper face at 6 places in turn, and the whole film was shaken and relaxed in PBEsol. Those ended up to 1.01 eV apart, and r²SCAN relaxed the lowest, in any symmetry that it nearly had and that cost it no energy. Other coverages, other orders and starts beneath the face weren't tried. The cover has one atom in each repeat of the bare film, or 5.2 per nm². It's perfectly ordered, so it changes the bands but scatters nothing. Its atoms lie 4.4 Å apart, in rows that are 4.4 Å apart and run at 0° to [010] and 90° to [001]. r²SCAN's relaxation has 0.1 eV of smearing, and k-points that span 40 Å or more. With those it also tried a start with parallel moments and one with mixed signs. The cell is 0.104 eV lower with moments, so it was relaxed again with them, and the other methods start from those. Each method's final run also started from larger moments, whose state is taken, with no further relaxation, if it's over 3 meV lower. Another magnetic order may be lower still. The bare film, with which it's compared, is magnetic.", "tests": "Our sums gave free electrons' exact conductance within 1% in one, two and three dimensions, but they can miscount at a node or a small gap, usually upwards, unless the mesh there is very fine. Several metals' bulk conductances are within about 1% of those that a second code, our DFT code, gave by another method, and CoSi's and CuAl2's within 3%. A finer mesh moved most tested bulks' by at most about 1%. In seven films, of Cu, Ru, Mo, NiAl, MoP, CoSi and NbAs, a cutoff of 600 eV, 5 Å more vacuum, denser k-points or a finer mesh for the bands moved r²SCAN's conductance by at most 1.1%, its excess energy by 0.4% and its work function by 0.03 eV (0.7%). ", "lab_check": "The conductance hasn't been checked against measurements. The work functions missed our check, on 24 clean faces of ten elements, in films of 1.5 nm or more, against Derry, Kern and Worth's recommended values (as arXiv:1902.07811 quotes them). On average r²SCAN's were 0.28 eV (5.9%) off, PBEsol's 0.20 eV (4.2%) and RPBE's 0.41 eV (8.7%), mostly too low, where our mark was 5%. Their changes between faces were 38 to 43% off, against a mark of 35%, though about 89% had the right sign.", "doubts": ["Some of these results are doubtful; see the notes after them."], "results": {"r²SCAN": {"ballistic_conductance_along": {"[010]": {"in_quanta_of_2e2_over_h_per_nm_of_width": 3.97, "per_area_of_the_cross_section_per_fOhm_m2": 0.175, "the_bulk's_per_fOhm_m2": 0.0657, "over_the_bulk's": 2.67, "over_the_bare_film's": 0.899, "quanta_with_the_chemical_potential_shifted_by_eV": {"-0.2": 4.99, "-0.1": 4.05, "+0.1": 3.71, "+0.2": 4.06}, "percent_in_the_up_spin": 53, "conductivity_over_the_bulk's_if_all_states_had_one_lifetime": 2.87}, "[001]": {"in_quanta_of_2e2_over_h_per_nm_of_width": 3.51, "per_area_of_the_cross_section_per_fOhm_m2": 0.155, "the_bulk's_per_fOhm_m2": 0.0657, "over_the_bulk's": 2.36, "over_the_bare_film's": 1.08, "quanta_with_the_chemical_potential_shifted_by_eV": {"-0.2": 4.14, "-0.1": 3.11, "+0.1": 3.37, "+0.2": 3.53}, "percent_in_the_up_spin": 44, "conductivity_over_the_bulk's_if_all_states_had_one_lifetime": 2.28}}, "density_of_states_at_the_chemical_potential_per_eV_and_atom_of_the_conductor": 0.29, "the_bulk's_density_of_states": 0.141, "mean_of_the_two_faces'_work_functions_eV": 5.26, "adsorption_energy_eV_per_atom": -3.91, "moments_in_the_atoms'_spheres_muB": {"least": -0.18, "most": 0.84, "sum": 3.05}}, "PBEsol": {"lengths_scaled_by": 1.0007, "ballistic_conductance_along": {"[010]": {"in_quanta_of_2e2_over_h_per_nm_of_width": 4.85, "per_area_of_the_cross_section_per_fOhm_m2": 0.214, "the_bulk's_per_fOhm_m2": 0.0757, "over_the_bulk's": 2.83, "over_the_bare_film's": 0.851, "quanta_with_the_chemical_potential_shifted_by_eV": {"-0.2": 5.73, "-0.1": 4.34, "+0.1": 4.44, "+0.2": 4.4}, "conductivity_over_the_bulk's_if_all_states_had_one_lifetime": 2.01}, "[001]": {"in_quanta_of_2e2_over_h_per_nm_of_width": 4.14, "per_area_of_the_cross_section_per_fOhm_m2": 0.183, "the_bulk's_per_fOhm_m2": 0.0757, "over_the_bulk's": 2.42, "over_the_bare_film's": 0.927, "quanta_with_the_chemical_potential_shifted_by_eV": {"-0.2": 5.04, "-0.1": 4.08, "+0.1": 3.94, "+0.2": 3.59}, "conductivity_over_the_bulk's_if_all_states_had_one_lifetime": 1.73}}, "density_of_states_at_the_chemical_potential_per_eV_and_atom_of_the_conductor": 0.481, "the_bulk's_density_of_states": 0.159, "mean_of_the_two_faces'_work_functions_eV": 5.33, "adsorption_energy_eV_per_atom": -3.76, "moments_in_the_atoms'_spheres_muB": "none"}, "RPBE": {"lengths_scaled_by": 1.0161, "ballistic_conductance_along": {"[010]": {"in_quanta_of_2e2_over_h_per_nm_of_width": 4.2, "per_area_of_the_cross_section_per_fOhm_m2": 0.183, "the_bulk's_per_fOhm_m2": 0.0754, "over_the_bulk's": 2.42, "over_the_bare_film's": 0.829, "quanta_with_the_chemical_potential_shifted_by_eV": {"-0.2": 6.24, "-0.1": 4.89, "+0.1": 4.27, "+0.2": 4.2}, "percent_in_the_up_spin": 58, "conductivity_over_the_bulk's_if_all_states_had_one_lifetime": 1.96}, "[001]": {"in_quanta_of_2e2_over_h_per_nm_of_width": 3.69, "per_area_of_the_cross_section_per_fOhm_m2": 0.161, "the_bulk's_per_fOhm_m2": 0.0754, "over_the_bulk's": 2.13, "over_the_bare_film's": 0.892, "quanta_with_the_chemical_potential_shifted_by_eV": {"-0.2": 5.29, "-0.1": 4.29, "+0.1": 3.55, "+0.2": 3.82}, "percent_in_the_up_spin": 54, "conductivity_over_the_bulk's_if_all_states_had_one_lifetime": 1.59}}, "density_of_states_at_the_chemical_potential_per_eV_and_atom_of_the_conductor": 0.445, "the_bulk's_density_of_states": 0.172, "mean_of_the_two_faces'_work_functions_eV": 5.18, "adsorption_energy_eV_per_atom": -3.59, "moments_in_the_atoms'_spheres_muB": {"least": -0.02, "most": 0.27, "sum": 1.1}}, "PBEsol+SOC": {"lengths_scaled_by": 1.0007, "ballistic_conductance_along": {"[010]": {"in_quanta_of_2e2_over_h_per_nm_of_width": 4.84, "per_area_of_the_cross_section_per_fOhm_m2": 0.214, "the_bulk's_per_fOhm_m2": 0.0743, "over_the_bulk's": 2.88, "over_the_bare_film's": 0.862, "quanta_with_the_chemical_potential_shifted_by_eV": {"-0.2": 5.61, "-0.1": 4.32, "+0.1": 4.42, "+0.2": 4.39}, "conductivity_over_the_bulk's_if_all_states_had_one_lifetime": 2.05}, "[001]": {"in_quanta_of_2e2_over_h_per_nm_of_width": 4.15, "per_area_of_the_cross_section_per_fOhm_m2": 0.183, "the_bulk's_per_fOhm_m2": 0.0743, "over_the_bulk's": 2.47, "over_the_bare_film's": 0.946, "quanta_with_the_chemical_potential_shifted_by_eV": {"-0.2": 4.96, "-0.1": 4.08, "+0.1": 3.92, "+0.2": 3.57}, "conductivity_over_the_bulk's_if_all_states_had_one_lifetime": 1.74}}, "density_of_states_at_the_chemical_potential_per_eV_and_atom_of_the_conductor": 0.48, "the_bulk's_density_of_states": 0.158}}, "agreement_on_the_conductance_per_area": {"[010]": {"range_across_methods_as_percent_of_their_mean": 20, "it_is": "above the bulk's in every method"}, "[001]": {"range_across_methods_as_percent_of_their_mean": 17, "it_is": "above the bulk's in every method"}}, "inside_the_film": {"about": "In r²SCAN. The shares of the conductance along [010] weigh each state by its projections on the atoms' spheres, which favour d orbitals.", "layers": 32, "spacings_of_the_top_layers_in_the_bulk_and_here_A": [[0.047, -0.276], [0.821, 0.784], [0.047, 0.256]], "the_cover": {"atoms_per_nm2": 5.2, "height_over_the_conductor's_highest_atom_A": 1.59, "bonds_within_1.25_times_its_shortest_A": {"Si": [1.63]}, "percent_of_the_conductance": 0.2}, "percent_of_the_conductance_by_layer_from_the_top": [["Co", 10.6], ["Si", 0.3], ["Si", 1.6], ["Co", 7.7], ["Co", 6.0], ["Si", 0.2], ["Si", 0.4], ["Co", 5.3], ["Co", 4.5], ["Si", 0.2], ["Si", 0.2], ["Co", 4.2], ["Co", 2.9], ["Si", 0.2], ["Si", 0.2], ["Co", 3.4], ["Co", 2.9], ["Si", 0.2], ["Si", 0.2], ["Co", 3.2], ["Co", 4.7], ["Si", 0.3], ["Si", 0.3], ["Co", 6.0], ["Co", 6.5], ["Si", 0.5], ["Si", 0.4], ["Co", 6.1], ["Co", 11.2], ["Si", 1.4], ["Si", 1.4], ["Co", 6.5]]}, "structure_in_r²SCAN": {"repeat_A": [[4.3833, 0.0, 0.0], [0.0, 4.3833, 0.0]], "currents'_directions": {"[010]": [1.0, 0.0, 0.0], "[001]": [0.0, 1.0, 0.0]}, "atoms_A": [["Co", 5.868, 3.793, 7.586], ["Si", 5.036, 5.976, 7.561], ["Si", 3.672, 3.72, 8.164], ["Co", 7.191, 5.958, 8.44], ["Co", 4.947, 5.02, 9.704], ["Si", 5.836, 2.876, 9.718], ["Si", 7.199, 5.048, 10.534], ["Co", 3.712, 2.809, 10.595], ["Co", 5.87, 3.733, 11.867], ["Si", 5.005, 5.875, 11.937], ["Si", 3.63, 3.685, 12.744], ["Co", 7.147, 5.923, 12.787], ["Co", 4.958, 5.005, 14.07], ["Si", 5.828, 2.861, 14.119], ["Si", 7.197, 5.054, 14.937], ["Co", 3.682, 2.815, 14.983], ["Co", 5.874, 3.732, 16.264], ["Si", 5.006, 5.877, 16.312], ["Si", 3.637, 3.687, 17.129], ["Co", 7.152, 5.926, 17.174], ["Co", 4.957, 5.009, 18.461], ["Si", 5.828, 2.862, 18.504], ["Si", 7.201, 5.064, 19.32], ["Co", 3.685, 2.813, 19.383], ["Co", 5.916, 3.741, 20.647], ["Si", 5.01, 5.885, 20.723], ["Si", 3.654, 3.681, 21.524], ["Co", 7.136, 5.905, 21.56], ["Co", 4.997, 4.991, 22.795], ["Si", 5.878, 2.875, 23.051], ["Si", 7.255, 4.921, 23.834], ["Co", 3.708, 2.757, 23.559], ["F", 2.584, 0.71, 25.427]], "their_moments_muB": [0.84, -0.03, -0.01, 0.24, 0.44, -0.01, -0.01, 0.28, 0.07, 0.0, 0.0, -0.17, -0.04, 0.0, 0.0, 0.03, 0.01, 0.0, 0.0, -0.08, -0.13, -0.01, 0.0, 0.26, 0.38, -0.01, -0.02, 0.49, 0.17, -0.01, -0.03, 0.41, -0.01]}, "notes_on_the_results": {"doubts": ["It has moments in r²SCAN, unlike the bulk in these runs. r²SCAN tends to overestimate a metal's moments, so they may be too large or spurious.", "The methods differ by over half on the largest moment, which is part of their spread."]}, "run_times": ["r²SCAN relaxation of a bulk crystal, in VASP, 2 runs (8 atoms): 38 to 70 s each on 16 vCPUs (AMD EPYC).", "r²SCAN bands of a bulk crystal, in VASP (8 atoms): 986 s on 32 vCPUs (Intel Xeon).", "PBEsol relaxation of a bulk crystal, in VASP, 2 runs (8 atoms): 15 to 37 s each on 16 vCPUs (AMD EPYC).", "PBEsol bands of a bulk crystal, in VASP (8 atoms): 560 s on 32 vCPUs (AMD EPYC).", "RPBE relaxation of a bulk crystal, in VASP, 2 runs (8 atoms): 25 to 71 s each on 16 vCPUs (AMD EPYC).", "RPBE bands of a bulk crystal, in VASP (8 atoms): 476 s on 32 vCPUs (Intel Xeon).", "PBEsol bands with spin–orbit coupling of a bulk crystal, in VASP (8 atoms): 2,521 s on 32 vCPUs (AMD EPYC).", "PBEsol relaxation of a film, in VASP, 9 runs (32 to 33 atoms): 403 to 4,523 s each on 32 vCPUs (AMD EPYC, Intel Xeon).", "r²SCAN relaxation of a film, in VASP, 4 runs (32 to 33 atoms): 1,250 to 6,551 s each on 32 vCPUs (AMD EPYC).", "r²SCAN single point of a film, in VASP, 7 runs (32 to 33 atoms): 1,944 to 8,863 s each on 32 vCPUs (AMD EPYC, Intel Xeon).", "r²SCAN relaxation of a film, in VASP, which ended unfinished, 4 runs (32 to 33 atoms): 3,300 to 18,423 s each on 32 vCPUs (AMD EPYC, Intel Xeon).", "r²SCAN bands of a film, in VASP, 2 runs (32 to 33 atoms): 10,543 to 21,213 s each on 32 vCPUs (AMD EPYC).", "r²SCAN single point of a bulk crystal, in VASP (8 atoms): 175 s on 16 vCPUs (AMD EPYC).", "PBEsol bands of a film, in VASP, 2 runs (32 to 33 atoms): 4,867 to 10,409 s each on 32 vCPUs (AMD EPYC, Intel Xeon).", "PBEsol single point of a film, in VASP, 3 runs (32 to 33 atoms): 775 to 4,838 s each on 32 vCPUs (AMD EPYC, Intel Xeon).", "PBEsol single point of a bulk crystal, in VASP (8 atoms): 135 s on 16 vCPUs (Intel Xeon).", "RPBE bands of a film, in VASP, 2 runs (32 to 33 atoms): 4,086 to 14,872 s each on 32 vCPUs (AMD EPYC).", "RPBE single point of a film, in VASP, 3 runs (32 to 33 atoms): 1,781 to 3,045 s each on 32 vCPUs (AMD EPYC).", "RPBE single point of a bulk crystal, in VASP (8 atoms): 84 s on 16 vCPUs (AMD EPYC).", "PBEsol bands with spin–orbit coupling of a film, in VASP, 2 runs (32 to 33 atoms): 7,100 to 27,418 s each on 32 vCPUs (AMD EPYC, Intel Xeon).", "PBEsol relaxation of a film, in VASP, which ended unfinished, 2 runs (33 atoms): 4,420 to 5,193 s each on 32 vCPUs (AMD EPYC).", "r²SCAN relaxation of a molecule, in VASP, 2 runs (2 atoms): 22 to 31 s each on 16 vCPUs (AMD EPYC).", "r²SCAN single point of a molecule, in VASP (2 atoms): 42 s on 16 vCPUs (AMD EPYC).", "PBEsol relaxation of a molecule, in VASP, 2 runs (2 atoms): 6 to 47 s each on 16 vCPUs (AMD EPYC).", "PBEsol single point of a molecule, in VASP (2 atoms): 12 s on 16 vCPUs (AMD EPYC).", "RPBE relaxation of a molecule, in VASP, 2 runs (2 atoms): 8 to 17 s each on 16 vCPUs (AMD EPYC).", "RPBE single point of a molecule, in VASP (2 atoms): 12 s on 16 vCPUs (AMD EPYC)."]}